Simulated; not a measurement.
{"formula": "Cs2VCl3F", "space_group": "Immm", "property": "magnetic ground state among collinear orders", "method": {"name": "r²SCAN+U+rVV10 (U = 1 eV on V)", "program": "dft", "known_error": "On oxides and halides with a U in our tests, it told rightly whether a magnet has a net moment or is an antiferromagnet in 158 of 184, missed measured ordered moments by 0.3 μB on average, and gave an order to 10 of 11 that really have none. Its competing phases and elements may have used any of our builds. Put on one zero, their energies agreed within 0.13 meV per atom in nine of ten, but about one magnetic run in fifty ended in another state."}, "notes": ["The moments are spins alone, and a site's is that within a sphere whose radius is about 0.4 of its atom's shortest bond.", "In our tests on five chlorides and bromides, the gap in r²SCAN with a U was up to 1.5 eV too narrow. We have tested no fluoride, whose gap may be several eV too narrow."], "caution": "Some of these results are doubtful; see the notes after them.", "values": {"magnetic_order": "antiferromagnetic", "kind_of_order_is_decided_in_this_method": true, "net_moment_μB_per_formula_unit": 0.0, "site_moments_μB": {"V": [2.29, -2.29]}, "list_of_orders": [{"order": "the ground state's order (spins opposed in all of the V–V pairs at 4.27 Å, all at 5.22 Å and half at 9.21 Å)", "energy_meV_per_magnetic_atom": -16.7}, {"order": "spins opposed in none of the V–V pairs at 4.27 Å, all at 5.22 Å and half at 9.21 Å", "energy_meV_per_magnetic_atom": -8.3}, {"order": "spins opposed in all of the V–V pairs at 4.27 Å, none at 5.22 Å and half at 9.21 Å", "energy_meV_per_magnetic_atom": -8.3}, {"order": "spins opposed in none of the V–V pairs at 4.27 Å, none at 5.22 Å and all at 9.21 Å", "energy_meV_per_magnetic_atom": 0.0}, {"order": "parallel spins", "energy_meV_per_magnetic_atom": 0}]}, "structure": {"cell": {"a": 4.27, "b": 5.221, "c": 17.134}, "sites": [["Cs", "4i", 0, 0, 0.3511], ["V", "2a", 0, 0, 0], ["Cl", "2d", 0.5, 0, 0.5], ["Cl", "4i", 0, 0, 0.1472], ["F", "2b", 0, 0.5, 0.5]], "relaxed_in": "r²SCAN+U+rVV10 (U = 1 eV on V)", "starting_structure": "a calculated one from the Alexandria database"}, "ground_state": {"method": "r²SCAN+U+rVV10", "program": "dft", "energy_above_hull_meV_per_atom": 62}, "notes_on_the_results": {"notes": ["By their coarse meshes of k-points, the list's energies can be several meV off.", "Spins are opposed in all of the V–V pairs at 4.27 Å and in all at 5.22 Å. The spins form alternating (110) layers, 3.3 Å apart. The pairs that Cl or F bridges at over 140° are V–F–V at 4.27 Å (180°), all opposed; and V–Cl–V at 5.22 Å (180°), all opposed.", "This is the lowest state found from six collinear starts. The list's distances and energies, per V, are from rougher runs with fewer k-points, on the structure relaxed from parallel spins. With the full k-points, and relaxed only where that promised a gain, this state lies 16.7 meV per V below parallel spins. Relaxing this order promised next to no gain, so its structure is the one to which the parallel start relaxed. The list leaves out the state without moments, which lies at +2945."]}}